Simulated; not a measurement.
{"formula": "NaPdH3", "space_group": "Pm-3m", "property": "relaxed structure and formation energy", "method": {"name": "r²SCAN", "program": "dft", "known_error": "On compounds other than oxides and halides in our tests, it missed measured formation enthalpies by 0.06 eV per atom and volumes by 1.6% on average. Its competing phases and elements may have used any of our builds. Put on one zero, their energies agreed within 0.13 meV per atom in nine of ten, but about one magnetic run in fifty ended in another state."}, "notes": ["A learned potential took the relaxation's first steps, and DFT finished it. No distortion of lower symmetry was looked for, except any that an order of spins or orbitals brings, so the crystal may be unstable against one.", "The hull is built from a list of measured and predicted phases of these elements, in the same method. Most of those were relaxed by a learned potential and then loosely by DFT, which in a few left the potential's cell as it was.", "In our tests the cohesive energies of 22 transition metals missed by 0.4 eV per atom on average, and a compound carries its elements' errors in proportion.", "The states at the Fermi level are averaged over about 0.1 eV.", "The formation energy leaves out zero-point energy, which matters with so much hydrogen.", "The formation energy is relative to bcc Na, fcc Pd (ferromagnetic in r²SCAN, unlike the real metal; the moments lower that metal by about 10 meV per Pd atom) and H₂ molecules.", "Our list of phases has no other structure of this formula, so none was compared."], "values": {"formation_energy_eV_per_atom": -0.298, "energy_above_hull_meV_per_atom": 0, "cohesive_energy_eV_per_atom": 2.74, "band_gap_eV": 0.0, "states_at_fermi_level_per_eV_per_atom": 0.12, "unenhanced_sommerfeld_coefficient_mJ_per_K2_per_mol_of_atoms": 0.27, "density_g_per_cm3": 4.8, "volume_Å3_per_atom": 9.16, "magnetic_order": "none", "dimensions_of_bonding": 3, "is_polar": false, "nearest_neighbours_Å": {"Pd–H": 1.79, "Na–H": 2.53}, "neighbours": {"Na": "12 H at 2.53 Å [NaH₁₂ cuboctahedron]", "Pd": "6 H at 1.79 Å [PdH₆ octahedron]", "H": "2 Pd at 1.79 Å (180° apart) and 4 Na at 2.53 Å"}, "shortest_distances_of_other_pairs_Å": {"Na–Pd": 3.1, "Na–Na": 3.58, "Pd–Pd": 3.58}, "lowest_mixture_of_other_formulas": [{"formula": "Na3Pd4H9", "space_group": "R-3m", "share_of_atoms": 0.64, "formation_energy_eV_per_atom": -0.252, "structure_is_from": "Alexandria"}, {"formula": "Na2PdH4", "space_group": "I4/mmm", "share_of_atoms": 0.28, "formation_energy_eV_per_atom": -0.315, "structure_is_from": "the Materials Project"}, {"formula": "H2", "share_of_atoms": 0.08}], "energy_above_that_mixture_meV_per_atom": -49}, "structure": {"cell": {"a": 3.578}, "sites": [["Na", "1a", 0, 0, 0], ["Pd", "1b", 0.5, 0.5, 0.5], ["H", "3c", 0, 0.5, 0.5]], "relaxed_in": "r²SCAN", "before_relaxation": {"source": "a calculated one, made by putting other elements into a structure from the Materials Project or the Crystallography Open Database and relaxing it with the learned potential PET-OMat", "space_group": "Pm-3m", "cell": {"a": 3.62}, "sites": [["Na", "1a", 0, 0, 0], ["Pd", "1b", 0.5, 0.5, 0.5], ["H", "3c", 0, 0.5, 0.5]]}}, "notes_on_the_results": {"notes": ["Through its 12 H, Na shares faces with 6 Na and 8 Pd, and corners with 12 Na. Through its 6 H, Pd shares faces with 8 Na, and corners with 6 Pd (Pd–H–Pd 180°).", "The relaxed crystal is itself among the listed phases, one from Alexandria.", "No moments survive from a start with parallel spins."]}, "run_times": {"relaxation_and_ground_state": ["r²SCAN single point, 4 runs (5 atoms): from 4 s (2,048 k-points) to 7 s (686 k-points, spin-polarised, light settings) on 4 vCPUs (Intel Xeon), summing to 20 s.", "r²SCAN relaxation (5 atoms, 864 k-points, 5 steps): 8 s on 4 vCPUs (Intel Xeon 6975P-C).", "r²SCAN single point with band energies (5 atoms, 11×11×11 k-mesh, bands at 176 k-points): 7 s on 4 vCPUs (Intel Xeon 6975P-C).", "Together these used 2.3 vCPU-minutes."]}}